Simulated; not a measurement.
{"formula": "TiS3", "space_group": "P2_1/m", "property": "dielectric response", "method": {"name": "r²SCAN perturbation theory for the field, and r²SCAN+rVV10 finite displacements for the vibrations, at 0 K", "program": "dft", "known_error": "In our tests against measurements, in r²SCAN, electronic permittivities over 5, in transition metals' compounds, were typically 16% too high (12 crystals), and static ones under 20 in those compounds were 13% off (10, mostly measured at room temperature)."}, "notes": ["In our tests on crystals that have gaps under 1.5 eV and no Pb or Bi, the electronic permittivity was up to 40% off.", "The indices and the reflectance, at normal incidence, hold well below the gap and above the vibrations, and the polarisability is by Clausius and Mossotti's relation. A single permittivity is a mean over directions, and the single index and the reflectance follow from the mean electronic permittivity. The principal indices are listed lowest first, and the birefringence is their spread.", "Tensors have x along a and y in the plane of a and b, and a Born tensor is that of the atom at its site's listed position, with a row for each direction of the field. An element's sites are numbered in the structure's order.", "The listed frequencies are harmonic, at Γ and transverse, with each degenerate set given once. Stability away from Γ wasn't calculated."], "caution": "The crystal's structure or ground state is in some doubt; see the notes after the results.", "values": {"static_permittivity": 13.5, "electronic_permittivity": 9.71, "ionic_permittivity": 3.79, "refractive_index": 3.12, "principal_refractive_indices": [2.54, 3.13, 3.589], "birefringence": 1.048, "reflectance_below_the_gap": 0.264, "electronic_polarisability_Å3_per_formula_unit": 13.2, "static_permittivity_tensor": [[11.6, 0, 0.02], [0, 22.1, 0], [0.02, 0, 6.8]], "electronic_permittivity_tensor": [[9.8, 0, -0.01], [0, 12.9, 0], [-0.01, 0, 6.45]], "born_charges_e": [{"site": "Ti", "mean": 3.13, "tensor": [[2.19, 0, 0.02], [0, 5.71, 0], [0.02, 0, 1.5]]}, {"site": "S1", "mean": -0.72, "tensor": [[-0.31, 0, -0.16], [0, -1.51, 0], [-0.75, 0, -0.33]]}, {"site": "S2", "mean": -0.67, "tensor": [[-0.1, 0, 0.15], [0, -1.57, 0], [0.74, 0, -0.34]]}, {"site": "S3", "mean": -1.74, "tensor": [[-1.77, 0, -0.01], [0, -2.64, 0], [-0.01, 0, -0.82]]}], "infrared_active_frequencies_cm-1": [86, 105, 207, 215, 275, 300, 329, 402, 565], "permittivity_that_each_adds": [0.03, 0.0, 0.28, 0.01, 3.04, 0.01, 0.3, 0.08, 0.04], "other_optical_frequencies_cm-1": [87, 93, 119, 127, 178, 223, 269, 298, 303, 308, 371, 569], "highest_polar_longitudinal_frequency_cm-1": 569}, "measured": ["The measured highest Raman-active phonon that isn't an LO mode is 556 cm⁻¹, at room temperature, by Raman spectroscopy, on whiskers (Wu et al., Nature Communications, 2016).", "A measured frequency includes anharmonicity, which a harmonic one leaves out, and a mode that the measurement doesn't see can lie higher.", "Measured: highest zone-centre phonon 559 cm⁻¹ (298 K, Ag mode, Raman).", "Measured: highest zone-centre phonon 562 cm⁻¹ (298 K, Ag mode, Raman).", "Measured: highest zone-centre phonon 559 cm⁻¹ (Ag diatomic S-S stretch, Raman)."], "structure": {"cell": {"a": 4.996, "b": 3.402, "c": 8.818, "beta": 97.44}, "sites": [["Ti", "2e", 0.2155, 0.25, 0.3476], ["S", "2e", 0.0293, 0.25, 0.822], ["S", "2e", 0.6227, 0.25, 0.8254], ["S", "2e", 0.7381, 0.25, 0.4498]], "relaxed_in": "r²SCAN+rVV10", "starting_structure": "a measured one from the Crystallography Open Database"}, "ground_state": {"method": "r²SCAN+rVV10", "program": "dft", "energy_above_hull_meV_per_atom": 0, "magnetic_order": "none"}, "notes_on_the_results": {"notes": ["Light that passes straight through the layers has indices of 3.130 and 3.589, which differ by 0.458.", "Of the 3.79 that the ions add to the mean permittivity, 3.04 comes from the vibration at 275 cm⁻¹ (kinetic energy 66% Ti and 34% S). The lowest vibration that adds 0.1 or more is at 207 cm⁻¹ (99% S), and adds 0.28. The polar vibrations' mean frequency, weighted by what each adds and taken over inverse squares, is 273 cm⁻¹. That leaves out those under 207 cm⁻¹, which together add only 0.04.", "The lowest optical vibration's kinetic energy is 100% S, and the highest one's 98% S.", "The structure's symmetry forbids piezoelectricity.", "The remaining notes are on the crystal's structure and ground state.", "Learned potentials relaxed some other structures of this formula and put them higher, and DFT didn't calculate them, so one may still be lower.", "In r²SCAN+rVV10, a gap as narrow as this crystal's is often half the real one, or less."]}, "run_times": {"this_property": ["r²SCAN+rVV10 finite-difference Γ-point phonons with their ground state (8 atoms, 288 k-points): 3.4 min on 16 vCPUs (AMD EPYC).", "r²SCAN DFPT permittivity and Born charges with their ground state (8 atoms, 288 k-points, 1,152-point k-mesh for the field's response in a reduced basis): 3.0 min on 16 vCPUs (Intel Xeon).", "Together these used 1.7 vCPU-hours."]}}